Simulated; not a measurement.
{"formula": "CaSn2GeTe4", "space_group": "P2/m", "property": "electric field gradients and quadrupole couplings", "method": {"name": "r²SCAN+rVV10", "program": "dft", "known_error": "In our tests on 74 crystals, 83 quadrupole couplings of various elements lay typically 10% from the measured ones, and within 25% four times in five, though small ones can be far off."}, "notes": ["The gradients are for atoms at rest. Vzz is the tensor's principal value of largest size. A coupling is the size of eQVzz/h, for the isotope's tabulated quadrupole moment Q (Stone, IAEA, INDC(NDS)-0833, 2021). A site's number counts its element's sites in the structure's order.", "Spin–orbit coupling is left out, which can move the gradients at and beside Sn and Te. In our tests it moved some heavy elements' by next to nothing, and Bi's in Bi₂Se₃ by over half.", "The remaining notes are on the crystal's structure and ground state.", "The ground state's two gaps alone don't show whether spin–orbit coupling has inverted the bands.", "With spin–orbit coupling a gap in r²SCAN+rVV10 is usually too narrow, unless the bands are inverted, so it needn't be nearer the real one than the gap without."], "caution": "Some of these results are doubtful; see the notes after them.", "structure": {"cell": {"a": 7.672, "b": 4.413, "c": 7.689, "beta": 109.41}, "sites": [["Ca", "1a", 0, 0, 0], ["Sn", "1e", 0.5, 0.5, 0], ["Sn", "1g", 0.5, 0, 0.5], ["Ge", "1f", 0, 0.5, 0.5], ["Te", "2m", 0.238, 0, 0.7386], ["Te", "2n", 0.2428, 0.5, 0.2552]], "relaxed_in": "r²SCAN+rVV10", "starting_structure": "a calculated one from the Alexandria database"}, "values": {"sites": {"Ca": {"Vzz_1e21_V_per_m2": -0.32, "asymmetry": 0.96, "Vzz_axis": "at 54° to its shortest bond (to Te)", "isotope": "43Ca", "quadrupole_coupling_size_MHz": 0.313, "highest_NQR_line_MHz": 0.06}, "Sn1": {"Vzz_1e21_V_per_m2": 1.96, "asymmetry": 0.6}, "Sn2": {"Vzz_1e21_V_per_m2": 1.17, "asymmetry": 0.45}, "Ge": {"Vzz_1e21_V_per_m2": 1.19, "asymmetry": 0.33, "isotope": "73Ge", "quadrupole_coupling_size_MHz": 5.63, "highest_NQR_line_MHz": 0.93}, "Te1": {"Vzz_1e21_V_per_m2": -18.1, "asymmetry": 0.03}, "Te2": {"Vzz_1e21_V_per_m2": 17.0, "asymmetry": 0.15}}}, "ground_state": {"method": "r²SCAN+rVV10", "program": "dft", "energy_above_hull_meV_per_atom": 60, "magnetic_order": "none"}, "notes_on_the_results": {"notes": ["Where the asymmetry is near 1, Vzz's sign and axis say little.", "The remaining notes are on the crystal's structure and ground state.", "In r²SCAN+rVV10, a gap as narrow as this crystal's is often half the real one, or less."]}, "run_times": {"this_property": ["r²SCAN+rVV10 single point with electric field gradients (8 atoms, 144 k-points): 18 s on 4 vCPUs (AMD EPYC)."]}}